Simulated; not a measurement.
{"formula": "ScHfAg6", "space_group": "Pmm2", "property": "relaxed structure and formation energy", "method": {"name": "r²SCAN", "program": "dft", "known_error": "On alloys and other crystals with few anions or none in our tests, it missed measured formation enthalpies by 0.05 eV per atom and volumes by 1.5% on average. Its competing phases and elements may have used any of our builds. Put on one zero, their energies agreed within 0.13 meV per atom in nine of ten, but about one magnetic run in fifty ended in another state."}, "notes": ["A learned potential took the relaxation's first steps, and DFT finished it. No distortion of lower symmetry was looked for, except any that an order of spins or orbitals brings, so the crystal may be unstable against one.", "The values with spin–orbit coupling rest on a further run, with no atom moved. All the others leave it out.", "The hull is built from a list of measured and predicted phases of these elements, in the same method. Most of those were relaxed by a learned potential and then loosely by DFT, which in a few left the potential's cell as it was.", "In our tests the cohesive energies of 22 transition metals missed by 0.4 eV per atom on average, and a compound carries its elements' errors in proportion.", "The states at the Fermi level are averaged over about 0.1 eV.", "A label such as Ag1 counts that element's sites, in the structure's order.", "The formation energy is relative to hcp Sc (ferromagnetic in r²SCAN, unlike the real metal; the moments lower that metal by about 40 meV per Sc atom), hcp Hf and fcc Ag.", "Our list of phases has no other structure of this formula, so none was compared."], "structure": {"cell": {"a": 4.844, "b": 5.94, "c": 5.006}, "sites": [["Sc", "1a", 0, 0, 0], ["Hf", "1d", 0.5, 0.5, 0.3063], ["Ag", "1b", 0, 0.5, 0.9871], ["Ag", "1c", 0.5, 0, 0.3212], ["Ag", "2g", 0, 0.2547, 0.4908], ["Ag", "2h", 0.5, 0.2486, 0.8132]], "relaxed_in": "r²SCAN", "before_relaxation": {"source": "a calculated one from the Open Quantum Materials Database", "space_group": "Pmm2", "cell": {"a": 4.864, "b": 5.969, "c": 5.016}, "sites": [["Sc", "1a", 0, 0, 0], ["Hf", "1d", 0.5, 0.5, 0.3098], ["Ag", "1b", 0, 0.5, 0.9899], ["Ag", "1c", 0.5, 0, 0.3222], ["Ag", "2g", 0, 0.2539, 0.4919], ["Ag", "2h", 0.5, 0.2488, 0.8163]]}}, "values": {"formation_energy_eV_per_atom": -0.095, "energy_above_hull_meV_per_atom": 49, "cohesive_energy_eV_per_atom": 3.55, "band_gap_eV": 0.0, "states_at_fermi_level_per_eV_per_atom": 0.45, "unenhanced_sommerfeld_coefficient_mJ_per_K2_per_mol_of_atoms": 1.07, "density_g_per_cm3": 10.04, "volume_Å3_per_atom": 18.0, "magnetic_order": "none", "formation_energy_with_spin_orbit_eV_per_atom": -0.097, "band_gap_with_spin_orbit_eV": 0.0, "states_at_fermi_level_with_spin_orbit_per_eV_per_atom": 0.45, "dimensions_of_bonding": 3, "is_polar": true, "nearest_neighbours_Å": {"Ag–Ag": 2.87, "Hf–Ag": 2.89, "Sc–Ag": 2.89}, "neighbours": {"Sc": "12 Ag at 2.89 to 2.99 Å [anticuboctahedron]", "Hf": "12 Ag at 2.89 to 2.97 Å [anticuboctahedron]", "Ag1": "8 Ag (2 at 2.88, 2 at 2.91 and 4 at 2.98 Å), 2 Hf at 2.90 Å and 2 Sc at 2.97 Å [anticuboctahedron]", "Ag2": "8 Ag (2 at 2.87, 2 at 2.94 and 4 at 2.98 Å), 2 Sc at 2.91 Å and 2 Hf at 2.97 Å [anticuboctahedron]", "Ag3": "8 Ag at 2.88 to 3.03 Å, 2 Sc at 2.89 and 2.96 Å and 2 Hf at 2.97 Å [anticuboctahedron]", "Ag4": "8 Ag at 2.87 to 2.99 Å, 2 Hf at 2.89 and 2.94 Å and 2 Sc at 2.99 Å [anticuboctahedron]"}, "lowest_mixture_of_other_formulas": [{"formula": "ScAg4", "space_group": "I4/m", "share_of_atoms": 0.625, "formation_energy_eV_per_atom": -0.187, "structure_is_from": "the Materials Project"}, {"formula": "HfAg", "space_group": "P4/nmm", "share_of_atoms": 0.25, "formation_energy_eV_per_atom": -0.11, "structure_is_from": "the Materials Project"}, {"formula": "Ag", "share_of_atoms": 0.125}], "energy_above_that_mixture_meV_per_atom": 49}, "notes_on_the_results": {"notes": ["No lower state came from starting with parallel or opposed spins."]}, "run_times": {"relaxation_and_ground_state": ["The learned potential PET-MAD, first guess at the structure, which DFT may not use (8 atoms): 15 s on 4 vCPUs (Intel Xeon).", "r²SCAN single point, 8 runs (8 atoms): from 15 s (240 k-points, light settings) to 35 s (588 k-points) on 4 vCPUs (AMD EPYC), summing to 3.0 min.", "r²SCAN single point, 4 runs (16 atoms, spin-polarised, light settings): from 14 s (5×5×5 k-mesh) to 19 s (120 k-points) on 16 vCPUs (AMD EPYC), summing to 65 s.", "r²SCAN relaxation, 2 runs (8 atoms, 4 steps): 12 s (256 k-points) and 18 s (588 k-points) on 16 vCPUs (AMD EPYC).", "r²SCAN single point with band energies (8 atoms, 300 k-points, bands at 270 k-points): 15 s on 16 vCPUs (AMD EPYC).", "r²SCAN single point with density of states (8 atoms, 180 k-points, 1,440-point k-mesh for the density of states): 13 s on 16 vCPUs (AMD EPYC).", "r²SCAN+SOC single point with density of states (8 atoms, 180 k-points, 1,440-point k-mesh for the density of states): 41 s on 16 vCPUs (AMD EPYC).", "Together these used 57 vCPU-minutes."]}}